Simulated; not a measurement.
{"formula": "Zn2Mo3O8", "space_group": "P6_3mc", "property": "the band gap in LAK, TASK, mTASK or HLE17, semilocal stand-ins for a hybrid", "method": {"name": "a meta-GGA made for gaps, starting from the crystal as relaxed in r²SCAN+U (U = 2.7 eV on Mo)", "program": "VASP 6.6.1", "settings": {"functional": "HLE17"}, "run_in": "HLE17", "in_general": "Each meta-GGA is self-consistent on the ground state's structure and magnetic order, without spin–orbit coupling. Against measured gaps, our mean signed errors for s–p semiconductors and for insulators over 4.5 eV were: TASK +0.1 and −0.5 eV, mTASK +0.4 and +0.5, LAK −0.2 and −2.4, HLE17 −0.3 and −1.7, and r²SCAN −0.6 and −2.5. All were low for oxides with empty d shells, and TASK averaged −0.7 in oxides and fluorides. VASP gives the levels, and our own scripts find the band edges. Any check in GPAW calls Libxc through a wrapper of our own for LAK and HLE17, and makes some of its PAW files afresh.", "caveats": ["HLE17's authors scaled its exchange and correlation empirically, partly to match semiconductors' measured band gaps, and this crystal may have been among those used."]}, "values": {"band_gap_in_HLE17_in_eV": 1.81, "excess_of_the_least_direct_gap_over_the_band_gap_in_HLE17_in_eV": 0}, "structure": {"cell": {"a": 5.773, "c": 9.91}, "sites": [["Zn", "2b", "1/3", "2/3", 0], ["Zn", "2b", "1/3", "2/3", 0.4318], ["Mo", "6c", 0.1454, 0.8546, 0.6982], ["O", "2a", 0, 0, 0.0554], ["O", "2b", "1/3", "2/3", 0.8039], ["O", "6c", 0.1669, 0.8331, 0.3146], ["O", "6c", 0.4882, 0.5118, 0.5831]], "relaxed_in": "r²SCAN+U (U = 2.7 eV on Mo)", "starting_structure": "a measured one from the Crystallography Open Database"}, "notes_on_the_results": {"notes": ["Band gap in HLE17, by VASP, on the structure that r²SCAN+U gave: 1.81 eV, direct, at M.", "Band gap in r²SCAN+U itself, by our DFT code in the ground state: 2.40 eV, direct, at M."]}, "run_times": {"this_calculation": ["VASP, HLE17 ground state and band-edge search (26 atoms, 48 k-points): 16 min on 16 vCPUs (AMD EPYC)."]}}